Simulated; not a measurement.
{"property": "capture of carriers at a defect's level", "host": "4H-SiC", "formula": "SiC", "space_group": "P6_3mc", "defect": "Ti on a site of Si next to an interstitial N", "symbol": "Ti_Si–N_i", "level": "(+1/0)", "lies_on": "the hexagonal site of Si", "method": "Every value is calculated by DFT, and not measured, in our plane-wave PAW DFT code. Each is under its method's name: the screened hybrid HSE06; DD-r²SCAN, which is r²SCAN with a share of 1/ε∞ = 0.151 of unscreened exact exchange; the middle-range hybrid HISS; or plain r²SCAN, whose gap is too narrow. The cell has 160 sites, on r²SCAN's lattice, with a shifted 2×2×2 k-mesh and smooth cutoffs centred on 480 eV (HSE06 and HISS) and 510 eV (DD-r²SCAN and r²SCAN). Each charge's start came from a search of many sites, shapes and spins in r²SCAN and HSE06, on an earlier build. HSE06 relaxed those starts. To find two states that a downhill path joins, one charge's structure is then given the other charge and relaxed. Each method relaxed both states at those spins, and followed each along the line through the minima, with closed shells kept unpolarised. Lower electronic states were searched for at both minima's structures, and not at the other points. The points take a looser SCF tolerance than the default, which moved a test's energy by under 0.2 meV. Where the carrier leaves its orbital on the defect, the difference of the two curves is extended as a straight line. Levels have Kumagai and Oba's correction (Phys. Rev. B 89, 195205), and count from that method's own band edges. The ions beyond the cell are added, as a second vibration that a point charge displaces, to the relaxation energies, Huang–Rhys factors, light, barriers and cross-sections. Cross-sections follow Alkauskas, Yan and Van de Walle (Phys. Rev. B 90, 075202), on each method's anharmonic curves. All take HSE06's electron–phonon coupling with the bands within 26 meV of the edge, uncorrected for the cell's charge, and a point charge's Sommerfeld factor at HSE06's harmonic mean mass. That analysis is by our own code. There is no spin–orbit coupling, dispersion term, vibrational entropy or narrowing of the gap by vibrations.", "lab_check": {"result": "This kind missed most of the marks that were set before it was compared with measurements. Only its levels passed. The figures are HSE06's, mostly for Si, Ge and GaN, and no gate oxide or silicon nitride was checked.", "levels": "Passed in HSE06 and DD-r²SCAN, and missed in the other two. 55 of 57 were found, and missed by 0.13 eV on average (10% of the gap), and by up to 0.67. DD-r²SCAN's missed by 0.13, HISS's by 0.18 and r²SCAN's by 0.28. Differences within a host missed by 0.14 eV, which is 90% of their mean size, though those over 0.2 eV had the right sign in 93% of pairs. The only three in oxides (Ga₂O₃ and ZnO) were all about 0.4 eV too shallow (34 to 71% of their depth). HSE06's gaps of GaN and AlN are 8% too narrow, and the other hybrids' 5 to 16% too wide. Oxides' gaps may be further off.", "relaxation_energies": "Missed. 20 were too large by 0.17 eV on average (53% of the measured mean), as an offset and not a factor, and the other hybrids' were larger still. In GaN about 0.07 eV of that comes from how the measured ones are defined. Changes within a host were good to 28%, and those over 0.1 eV had the right sign in 96% of pairs. Ten phonon energies were 37% too low, largely as they leave out the ions beyond the cell.", "light": "Missed. All 16 energies were too low, by 0.45 eV on average (17%; DD-r²SCAN's missed by 12% and HISS's by 11%) and by up to 1.3 in ZnO, though changes over 0.2 eV within a host all had the right sign. Ten widths in GaN were within 11% on average, but their order was unreliable.", "cross_sections": "Missed badly. 30 of 44 got a value. The 16 that release under three times their relaxation energy were off by a median factor of 10, and by up to 10⁵. The other 14 were off by a median factor of about 6,000, and by up to 10¹⁰ or more, nearly all too low, as were all 7 at attractive centres.", "barriers": "Missed. The cross-sections' own had a value for only 11, which missed by 0.02 eV on average, or as much as their size. Of the 16 classical barriers on the curves, 8 were under 0.1 eV, and the rest were 0.12 to 2.3 eV. So a high barrier or a small cross-section here doesn't show that the real capture is slow."}, "known_error": "A random sample, of 69 levels of 25 defects, was repeated in HSE06 in a cell about twice as large, at one k-point. In gaps over 2 eV the levels moved by 0.3% of the gap on average, the relaxation energies by 1.5% of their mean and the barriers by 5% of theirs. In narrower gaps those were 1.3%, 7% and 27%, the last mostly in a few cases. Cross-sections typically moved under twofold, but at worst by over 10⁵ (in Ge). By the later, fuller set of those repeats, about one in nine distances between the minima, and one in seven Huang–Rhys factors, moved by 10% or more. Searching 26 crossings in all coordinates changed their barriers by about 20% of their mean, and lowered 5 by over 0.1 eV. In a small cell, VASP's HSE06 repeated 172 sums of the two relaxation energies to 0.3% of their mean in the wider gaps, and to 0.5% in the narrower. In one more it ended in another electronic state, and was 55% higher. A barrier that rests on an extended curve is rough. Searching 61 defects again, with three times the random moves, found a lower state at 7 of their 183 stable charges (4%).", "definitions": "Q is the mass-weighted distance along the straight line from the higher charge's minimum (x = 0) to the lower's (x = 1). A charge's relaxation energy is its energy at the other's structure above its own minimum. Its phonon energy is from the cell's curvature along Q about that minimum, and its Huang–Rhys factor counts the phonons in its relaxation. A barrier on the curves is the least classical energy at which the two states meet, with the carrier at its band's edge. Tunnelling or a crossing off the line can make a real activation energy far lower, and a repulsive centre's field adds to it. Marcus's is (released − λ)²/4λ, for the mean relaxation energy λ, where the two are within twofold. A capture is inverted if it releases more than the final charge's relaxation energy. Light's energies are vertical ones, between the level and that band's edge. They're given where they lie in the gap and both charges keep the carrier on the defect, and don't show that it glows. A width is at half height, for a Gaussian. It takes one vibration along the line for all those in the cell, and so is narrower than they would give wherever soft and stiff ones both take part. A cross-section is for direct capture by many phonons alone, into one final structure, and is the coefficient over √(3kT/m), with the density-of-states mass. It leaves out capture through excited or hydrogen-like states, other vibrations, Auger capture and light, so a real one can be far larger. The carrier is taken to be in its band, though many oxides trap holes by themselves. A host's atom between the sites, with an empty site beside it, has sometimes just swung aside by about 1 Å, with its bonds whole. A small v is a vacancy.", "notes_with_values_in_HSE06_unless_they_name_another_method": ["Some of these results are doubtful; see the notes after them."], "band_gap_eV": {"HSE06": 3.14, "DD-r²SCAN": 3.5, "HISS": 3.68, "r²SCAN": 2.61}, "level_above_valence_band_eV": {"HSE06": 1.01, "DD-r²SCAN": 1.06, "HISS": 1.19, "r²SCAN": 0.62}, "distance_between_the_minima_u½Å": {"HSE06": 0.93, "DD-r²SCAN": 0.93, "HISS": 0.94, "r²SCAN": 0.9}, "longest_move_of_an_atom_Å": {"HSE06": 0.12, "DD-r²SCAN": 0.12, "HISS": 0.12, "r²SCAN": 0.12}, "part_of_each_relaxation_energy_from_ions_beyond_the_cell_eV": 0.09, "states": [{"charge": 1, "net_spin_μB": 0, "structure_in_HSE06": "One Ti lies on a 4-fold site of Si, with 4 C at 1.98 to 2.03 Å and 1 N at 2.06 Å. One N lies 0.52 Å from a 4-fold site of C, with 1 C at 1.31 Å, 2 Si at 1.86 Å and 1 Ti at 2.06 Å. Those two atoms are 2.06 Å apart. Of the host's other atoms, these have drawn apart: Si–C from 1.89 to 2.61 Å and C–Si from 1.89 to 2.60 Å.", "relaxation_energy_eV": {"HSE06": 0.51, "DD-r²SCAN": 0.51, "HISS": 0.57, "r²SCAN": 0.45}, "phonon_energy_meV": {"HSE06": 62, "DD-r²SCAN": 63, "HISS": 66, "r²SCAN": 60}, "Huang_Rhys_factor": {"HSE06": 7.5, "DD-r²SCAN": 7.4, "HISS": 8.1, "r²SCAN": 6.7}}, {"charge": 0, "net_spin_μB": 1, "structure_in_HSE06": "One Ti lies on a 4-fold site of Si, with 4 C at 1.90 to 2.06 Å and 1 N at 2.11 Å. One N lies 0.62 Å from a 4-fold site of C, with 1 C at 1.36 Å, 2 Si at 1.78 Å and 1 Ti at 2.11 Å. Those two atoms are 2.11 Å apart. Of the host's other atoms, these have drawn apart: Si–C from 1.89 to 2.55 Å and C–Si from 1.89 to 2.56 Å.", "relaxation_energy_eV": {"HSE06": 0.53, "DD-r²SCAN": 0.54, "HISS": 0.6, "r²SCAN": 0.48}, "phonon_energy_meV": {"HSE06": 67, "DD-r²SCAN": 68, "HISS": 71, "r²SCAN": 65}, "Huang_Rhys_factor": {"HSE06": 7.4, "DD-r²SCAN": 7.4, "HISS": 7.9, "r²SCAN": 6.7}}], "electron_capture": {"reaction": "Ti_Si–N_i(+1) + e⁻ → Ti_Si–N_i(0)", "centre": "attractive", "energy_released_eV": {"HSE06": 2.13, "DD-r²SCAN": 2.45, "HISS": 2.49, "r²SCAN": 1.98}, "Marcus's_barrier_eV": {"HSE06": 1.24, "DD-r²SCAN": 1.74, "HISS": 1.54, "r²SCAN": 1.25}, "emitted_light_eV": {"HSE06": 1.59, "DD-r²SCAN": 1.9, "HISS": 1.89, "r²SCAN": 1.5}, "its_width_at_0_K_eV": {"HSE06": 0.47, "DD-r²SCAN": 0.47, "HISS": 0.5, "r²SCAN": 0.44}, "absorbed_light_that_frees_the_carrier_eV": {"HSE06": 2.64, "DD-r²SCAN": 2.96, "HISS": 3.07, "r²SCAN": 2.43}, "doubts_on_the_cross_section": "In HSE06 the capture releases over three times its relaxation energy, where one vibration gives far too little, and other routes usually take over. An attractive centre often captures much faster through its hydrogen-like states.", "direct_multiphonon_cross_section_at_300_K_cm²": {"HSE06": 1.2e-21, "DD-r²SCAN": 6.3e-24, "HISS": 3.4e-23, "r²SCAN": 2.1e-21}, "its_range_among_the_hybrids_in_decades": 2.3, "in_HSE06": {"coupling_eV_per_u½Å": 0.03, "coupling_taken_at": "Ti_Si–N_i(0)", "Sommerfeld_factor_at_300_K": 9.5, "coefficient_at_300_K_cm³_per_s": 2.3e-14, "cross_section_cm²": {"150 K": 9.4e-22, "450 K": 3.4e-21}, "its_activation_energy_near_300_K_eV": 0.04}}, "hole_capture": {"reaction": "Ti_Si–N_i(0) + h⁺ → Ti_Si–N_i(+1)", "centre": "neutral", "energy_released_eV": {"HSE06": 1.01, "DD-r²SCAN": 1.06, "HISS": 1.19, "r²SCAN": 0.62}, "barrier_on_the_curves_eV": {"r²SCAN": 0.02}, "Marcus's_barrier_eV": {"HSE06": 0.12, "DD-r²SCAN": 0.13, "HISS": 0.15, "r²SCAN": 0.01}, "emitted_light_eV": {"HSE06": 0.5, "DD-r²SCAN": 0.55, "HISS": 0.61, "r²SCAN": 0.18}, "its_width_at_0_K_eV": {"HISS": 0.49}, "absorbed_light_that_frees_the_carrier_eV": {"HSE06": 1.55, "DD-r²SCAN": 1.6, "HISS": 1.79, "r²SCAN": 1.1}, "direct_multiphonon_cross_section_at_300_K_cm²": {"HSE06": 2.4e-16, "DD-r²SCAN": 1.7e-16, "HISS": 1.3e-16, "r²SCAN": 1.5e-15}, "its_range_among_the_hybrids_in_decades": 0.3, "in_HSE06": {"coupling_eV_per_u½Å": 0.026, "coupling_taken_at": "Ti_Si–N_i(+1)", "Sommerfeld_factor_at_300_K": 1.0, "coefficient_at_300_K_cm³_per_s": 2.2e-09, "cross_section_cm²": {"150 K": 2.9e-16, "450 K": 2.5e-16}, "its_activation_energy_near_300_K_eV": 0.0}}, "agreement_between_methods": {"the_level_lies": {"in the gap's lower half": "HSE06, DD-r²SCAN, HISS and r²SCAN"}, "the_lower_barrier_on_the_curves_is": {"the hole's": "HSE06, DD-r²SCAN, HISS and r²SCAN"}, "the_electron's_capture_is": {"inverted": "HSE06, DD-r²SCAN, HISS and r²SCAN"}, "the_hole's_capture_is": {"inverted": "HSE06, DD-r²SCAN, HISS and r²SCAN"}, "range_of_λ_among_the_hybrids_as_percent_of_its_mean": 12}, "atoms_in_HSE06": {"orbital_that_takes_the_carrier": "By Löwdin's projections at x = 0.5 and one k-point, which can make like atoms differ, it has 48% on C1 (mostly p), 15% on Ti1 (mostly d) and 8% on N1 (mostly p), and 5% on the half of the atoms that is furthest from the defect.", "bonds_and_near_distances_that_change_most_Å_from_+1_to_0": ["C1–Ti1 1.983 → 1.898", "Si2–N1 1.860 → 1.775", "Si1–N1 1.860 → 1.776", "Ti1–N1 2.062 → 2.112", "C1–N1 1.309 → 1.358", "C4–Ti1 2.027 → 2.059"], "columns": "atom | place at x = 0, in Å from the defect's middle | move to x = 1, in Å | moments at x = 0 and 1, in μB | Bader charges likewise", "nearest_atoms": ["N1 | -0.89 0.51 -0.09 | -0.10 0.05 0.06 | 0.00 0.10 | -1.93 -2.00", "Ti1 | 0.89 -0.51 0.09 | -0.05 0.03 -0.04 | 0.00 0.15 | 1.86 1.83", "C1 | -0.37 0.21 -1.25 | -0.01 0.01 0.05 | 0.00 0.43 | -0.30 -0.67", "Si1 | -0.80 2.35 0.17 | -0.01 -0.03 0.01 | 0.00 0.03 | 2.90 2.92", "Si2 | -2.44 -0.48 0.17 | 0.02 0.03 0.01 | 0.00 0.03 | 2.90 2.92", "C2 | 2.43 0.51 -0.63 | 0.01 -0.01 0.00 | 0.00 0.01 | -2.62 -2.65", "C3 | 0.77 -2.36 -0.64 | 0.01 -0.01 0.00 | 0.00 0.01 | -2.62 -2.65", "C4 | 0.77 -0.44 2.11 | -0.01 0.01 0.00 | 0.00 0.00 | -2.68 -2.71", "Si3 | -0.77 0.44 -2.95 | 0.03 -0.01 0.06 | 0.00 0.04 | 2.91 2.92"]}, "curves_in_HSE06": {"columns": "x | Q in u½Å | the cell's energy in eV above its own minimum, of Ti_Si–N_i(+1) | of Ti_Si–N_i(0). Brackets mark a point that the curve leaves out, as one charge's electrons are changing their state there or before it, and a dash one that wasn't obtained.", "points": ["-2.70 | -2.52 | 2.572 | (4.681)", "-1.93 | -1.80 | 1.381 | 3.284", "-0.58 | -0.54 | 0.135 | 1.075", "0.00 | 0.00 | 0.000 | 0.446", "0.25 | 0.23 | 0.026 | 0.255", "0.50 | 0.47 | 0.104 | 0.115", "0.75 | 0.70 | 0.235 | 0.029", "1.00 | 0.93 | 0.420 | 0.000", "1.55 | 1.45 | 1.019 | 0.147", "2.11 | 1.96 | 1.888 | 0.609", "2.66 | 2.48 | (2.978) | 1.407", "3.24 | 3.03 | (4.256) | 2.603"]}, "host_crystal": {"primitive_cell_Å": ["3.0779 0.0000 0.0000", "-1.5390 2.6655 0.0000", "0.0000 0.0000 10.0772"], "supercell_matrix": [[0, 4, 0], [2, -1, -1], [-5, -2, 0]], "nearest_image_Å": 12.3, "means_over_directions_in_r²SCAN": {"optical_permittivity": 6.64, "static_permittivity": 10.0, "mean_longitudinal_optical_phonon_meV": 121}, "masses_of_one_band_and_valley_in_HSE06": {"electron": {"density_of_states": 0.35, "harmonic_mean": 0.34}, "hole": {"density_of_states": 1.6, "harmonic_mean": 0.68}}}, "notes_on_the_results": {"notes_with_values_in_HSE06_unless_they_name_another_method": ["In the search for starts Ti_Si–N_i(+1) had another spin within 0.1 eV, so its spin is undecided.", "In r²SCAN the search's lowest Ti_Si–N_i(+1) had a net spin of 2 μB, but that method's values here are at HSE06's spin.", "This Ti_Si–N_i(0) lies 0.42 eV above the lowest that was found at that charge, which lies on the quasi-cubic site of Si. The level between the two charges' lowest states, which needs a change of site, is at 0.60 eV from the valence band's edge."]}, "run_times": ["HSE06 relaxation and search for lower electronic states in our DFT code, 4 runs (161 atoms): 29 to 36 s each on one H100.", "HSE06 in our DFT code: both charges' relaxations, the points of both curves, and the searches for lower electronic states (161 atoms): 244 s on one H100.", "HSE06 relaxation of the perfect supercell, and band edges in the primitive cell, in our DFT code (160 atoms): 14 s on one H200.", "HSE06 electron–phonon couplings with the band edges in our DFT code (161 atoms): 157 s on one H100.", "DD-r²SCAN in our DFT code: both charges' relaxations, the points of both curves, and the searches for lower electronic states (161 atoms): 279 s on one H100.", "DD-r²SCAN relaxation of the perfect supercell, and band edges in the primitive cell, in our DFT code (160 atoms): 15 s on one H200.", "HISS in our DFT code: both charges' relaxations, the points of both curves, and the searches for lower electronic states (161 atoms): 295 s on one H100.", "HISS relaxation of the perfect supercell, and band edges in the primitive cell, in our DFT code (160 atoms): 38 s on one H200.", "r²SCAN in our DFT code: both charges' relaxations, the points of both curves, and the searches for lower electronic states (161 atoms): 1,293 s on 32 vCPUs (AMD EPYC 9755).", "r²SCAN relaxation of the perfect supercell, and band edges in the primitive cell, in our DFT code (160 atoms): 17 s on 32 vCPUs (AMD EPYC)."]}